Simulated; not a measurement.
{"formula": "ZrTiNi2", "space_group": "Amm2", "property": "Bader charges", "method": {"name": "r²SCAN, with Bader's analysis of the density", "program": "our DFT code", "known_error": "In our tests on over 100 crystals, our DFT code's and VASP's mean charges of an element differed by 0.01 e in the median, and by about 0.3 e at most, in perchlorates, where our DFT code's match a calculation with all the electrons."}, "notes": ["A Bader charge is not an oxidation state: in a salt it's usually smaller, and in an alloy it also counts how the atoms share the space.", "Our own script averages the atoms' charges, and gives any maximum of the density on a bond between two like atoms of a non-metal or metalloid to those atoms.", "Electrons between the atoms, as in an electride, count as an atom's unless the density has a maximum there."], "values": {"mean_charges_e": {"Zr": 1.44, "Ti": 1.34, "Ni": -1.39}, "mean_basin_volumes_Å3": {"Zr": 14.0, "Ti": 11.0, "Ni": 17.7}}, "structure": {"cell": {"a": 3.992, "b": 3.106, "c": 9.745}, "sites": [["Zr", "2a", 0, 0, 0], ["Ti", "2b", 0.5, 0, 0.279], ["Ni", "2a", 0, 0, 0.7299], ["Ni", "2b", 0.5, 0, 0.5644]], "relaxed_in": "r²SCAN", "starting_structure": "a calculated one from the Materials Project"}, "ground_state": {"method": "r²SCAN", "program": "our DFT code", "energy_above_hull_meV_per_atom": 39, "magnetic_order": "none"}, "notes_on_the_results": {"notes": ["The remaining notes are on the crystal's structure and ground state.", "Another structure of this formula, one from Alexandria in space group P2_1/m, lies 33 meV per atom below the crystal."]}, "run_times": {"this_property": ["Our DFT code, r²SCAN single point with Bader charges (4 atoms, 3,600 k-points): 94 s on 4 vCPUs (Intel Xeon)."]}}